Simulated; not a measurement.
{"formula": "ZrSe2", "space_group": "P6_3mc", "property": "Seebeck coefficient against doping and temperature", "of": {"carriers": "electrons"}, "method": {"name": "Boltzmann equation at a constant relaxation time, on HSE06's bands with spin–orbit coupling, as our own script fitted them to its levels and r²SCAN's", "program": "The DFT code and BoltzTraP2 26.3.1", "known_error": "In our tests on 16 doped crystals with gaps under 1 eV in r²SCAN, it missed 66 measured coefficients by 20 μV/K in the median, and nine in ten by under 70. Our checks add no k-points between the lines that a note describes, so a value can occasionally be off by several times what they show, above all where many bands cross near an edge, as in a supercell."}, "notes": ["Each mass is that of one parabolic band with as many electrons and the same conductivity or Seebeck coefficient. Those are of the electrons alone, and count the undoped crystal's own among them.", "While one sign of carrier conducts, the coefficient depends on how the relaxation time changes with energy, and not on its length. The second set of values has scattering in proportion to the density of states, which in doped crystals missed measurements by more, nearly always falling short, and sometimes had the wrong sign.", "The highest power factor is sought among the dopings of 10¹⁷ to 10²¹ per cm³ that give the coefficient the carriers' own sign, and leave the Fermi level within 0.5 eV of the gap.", "Doping only moves the Fermi level in the static crystal's bands, which is crude at 10²¹ per cm³. Phonon drag and polarons are left out, and whether the crystal can be so doped or so heated isn't calculated."], "caution": "Some of these results are doubtful; see the notes after them.", "values": {"net_doping_per_cm3": [1e+18, 1e+19, 1e+20, 1e+21], "seebeck_coefficient_microvolt_per_K": {"300 K": [-655, -457, -262, -81], "600 K": [-722, -524, -326, -133], "900 K": [-373, -551, -362, -166]}, "seebeck_coefficient_with_scattering_by_density_of_states_microvolt_per_K": {"300 K": [-620, -423, -234, -76], "600 K": [-698, -507, -311, -123], "900 K": [173, -498, -348, -154]}, "seebeck_coefficient_by_axis_microvolt_per_K": {"a": {"300 K": [-656, -458, -262, -82], "600 K": [-722, -524, -326, -133], "900 K": [-440, -553, -362, -167]}, "c": {"300 K": [-602, -404, null, null], "600 K": [null, null, null, null], "900 K": [620, null, null, null]}}, "conductivity_over_relaxation_time_1e18_per_ohm_m_s": {"300 K": [0.049, 0.49, 4.9, 46], "600 K": [0.047, 0.47, 4.6, 44], "900 K": [0.082, 0.45, 4.4, 42]}, "conductivity_over_relaxation_time_by_axis_1e18_per_ohm_m_s": {"a": {"300 K": [0.073, 0.73, 7.3, 69], "600 K": [0.069, 0.69, 6.9, 66], "900 K": [0.11, 0.67, 6.6, 63]}, "c": {"300 K": [0.0016, 0.016, null, null], "600 K": [null, null, null, null], "900 K": [0.015, null, null, null]}}, "undoped_seebeck_coefficient_microvolt_per_K": {"600 K": 41, "900 K": -3}, "undoped_seebeck_coefficient_with_scattering_by_density_of_states_microvolt_per_K": {"600 K": 653, "900 K": 405}, "undoped_seebeck_coefficient_by_axis_microvolt_per_K": {"a": {"600 K": -78, "900 K": -99}, "c": {"600 K": 883, "900 K": 636}}, "undoped_conductivity_over_relaxation_time_1e18_per_ohm_m_s": {"600 K": 0.002, "900 K": 0.071}, "undoped_conductivity_over_relaxation_time_by_axis_1e18_per_ohm_m_s": {"a": {"600 K": 0.0026, "900 K": 0.092}, "c": {"600 K": 0.00075, "900 K": 0.028}}, "undoped_carriers_of_each_sign_per_cm3": {"600 K": 1.9e+16, "900 K": 7.3e+17}, "fermi_level_above_the_conduction_band_bottom_eV": {"300 K": [-0.13, -0.07, -0.01, 0.1], "600 K": [-0.32, -0.2, -0.07, 0.09], "900 K": [-0.49, -0.34, -0.15, 0.06]}, "conductivity_mass_in_electron_masses": {"300 K": [0.57, 0.57, 0.58, 0.61], "600 K": [0.61, 0.61, 0.61, 0.64], "900 K": [0.64, 0.64, 0.64, 0.66]}, "seebeck_mass_in_electron_masses": {"300 K": [3.5, 3.5, 3.5, 2.8], "600 K": [2.9, 2.9, 2.9, 2.6], "900 K": [2.6, 2.6, 2.6, 2.4]}, "highest_power_factor_over_relaxation_time_1e10_W_per_m_K2_s": {"300 K": 43, "600 K": 83, "900 K": 120}, "doping_at_that_power_factor_per_cm3": {"300 K": 3e+20, "600 K": 6e+20, "900 K": 9e+20}, "seebeck_coefficient_at_that_power_factor_microvolt_per_K": {"300 K": -161, "600 K": -170, "900 K": -173}, "gap_of_these_bands_eV": 0.92}, "structure": {"cell": {"a": 3.791, "c": 12.539}, "sites": [["Zr", "2b", "1/3", "2/3", 0], ["Se", "2a", 0, 0, 0.1252], ["Se", "2b", "1/3", "2/3", 0.3752]], "relaxed_in": "r²SCAN+rVV10", "starting_structure": "a calculated one from the Open Quantum Materials Database"}, "ground_state": {"method": "r²SCAN+rVV10", "program": "dft", "energy_above_hull_meV_per_atom": 6, "magnetic_order": "none"}, "notes_on_the_results": {"notes": ["The bands are r²SCAN's, corrected by a fit to HSE06's own levels at 50 k-points. Near the edges the fit misses a point that is left out of it by about 3 meV, on average.", "The bands have a gap of 0.92 eV, against a gap of 0.61 eV in r²SCAN with spin–orbit coupling.", "The sums count the calculated bands' states within 1.2 eV of the band edges, with BoltzTraP2's limit on the Fermi function's argument (fd._FD_XMAX) set to 60. For the second set, our script finds the mean squared velocity at each energy in bins of 0.005 meV, on up to eight randomly shifted k-meshes.", "BoltzTraP2 interpolated the bands from 690 k-points that symmetry leaves distinct, and misses further points near the edges by about 1 meV. The crystal's lattice planes lie up to 12.5 Å apart, so each k-point near a band edge was put on a line of 12 across the zone, at right angles to those planes. As a check, the sums were repeated with lines of half as many, and with a Fourier series that is smoother from one line to the next, each time with other random shifts. That changes the given tables of Seebeck coefficients and conductivities by 2% or less, with a coefficient's size taken as at least 86 μV/K and at most 500. The values along an axis are null wherever it conducts under 2% as well as the best, since the fit's errors of a few meV can exceed the bands' own dispersion along it.", "The undoped crystal's own electrons and holes change the coefficient by 10 μV/K or more up to 10¹⁸ per cm³ at 900 K, and the second set's often at heavier doping and lower temperature too. Those values hang on the gap, and on giving electrons and holes the same relaxation time.", "The undoped values hang on the gap, and the coefficient above all on the assumption that electrons and holes have the same relaxation time. At 900 K the two sets disagree even in its sign, so the bands alone don't settle it. At 600 K they hold only for a perfect crystal, since a real one's defects can outnumber so few carriers. At 300 K so few carriers cross the gap that they aren't given.", "The values without an axis are for grains of all orientations side by side. It can conduct under 5% as well along c as it does at best, so the coefficient there is of little use, and a few carriers of the other sign can set it.", "The remaining notes are on the crystal's structure and ground state.", "The crystal's relaxation began in space group Cmc2_1 with 6 atoms in the primitive cell, and ended within 0.03 Å of the higher symmetry of space group P6_3mc.", "The crystal lies 6 meV per atom above another structure of this formula, one from the Materials Project in space group P-3m1.", "At its size, the gap in r²SCAN+rVV10 is typically 20 to 40% too narrow, by our tests, and can be under half the real one."]}, "run_times": {"this_property": ["r²SCAN single point, 2 runs (6 atoms): 10 s (72 k-points) and 14 s (300 k-points) on 4 vCPUs.", "r²SCAN single point with band energies, 2 runs (6 atoms, 144 k-points): 11 s (bands at 13 k-points) and 24 s (bands at 154 k-points) on 4 vCPUs.", "r²SCAN+SOC single point with band energies, 6 runs (6 atoms, 128 k-points): from 11 s (bands at 12 k-points) to 28 s (bands at 125 k-points) on 16 vCPUs (AMD EPYC), summing to 2.1 min.", "r²SCAN+SOC single point with band energies, 2 runs (6 atoms, 128 k-points): 27 s (bands at 11 k-points) and 29 s (bands at 8 k-points) on 4 vCPUs (AMD EPYC).", "Gaussian-process model of a hybrid's correction to the bands, 3 runs: 2 to 3 s each on 4 vCPUs (Intel Xeon), summing to 8 s.", "HSE06+SOC single point with band energies, 2 runs (6 atoms, 30 k-points, light settings): 2.5 min (bands at 17 k-points) and 2.6 min (bands at 21 k-points) on 16 vCPUs (AMD EPYC).", "r²SCAN+SOC single point with band energies, 2 runs (6 atoms, 128 k-points, bands at 132 k-points): 28 to 32 s each on 16 vCPUs (Intel Xeon).", "BoltzTraP2, band interpolation and Boltzmann transport, 3 runs (6 atoms, 18 bands): from 28 s (573 irreducible k-points) to 36 s (690 irreducible k-points) on 4 vCPUs (AMD EPYC), summing to 95 s.", "Together these used 2.4 vCPU-hours."]}}